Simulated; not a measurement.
{"formula": "LaNiIrO6", "space_group": "P312", "property": "magnetic ground state among collinear orders", "method": {"name": "r²SCAN+U (U = 2.4 eV on Ni)", "program": "dft", "known_error": "On oxides and halides with a U in our tests, it told rightly whether a magnet has a net moment or is an antiferromagnet in 158 of 184, missed measured ordered moments by 0.3 μB on average, and gave an order to 10 of 11 that really have none. Its competing phases and elements may have used one too. Put on one zero, their energies agreed within 0.13 meV per atom in nine of ten, but about one magnetic run in fifty ended in another state."}, "notes": ["The moments are spins alone, and a site's is that within a sphere whose radius is about 0.4 of its atom's shortest bond. That holds only a third to three quarters of a 4d or 5d ion's spin.", "The values with spin–orbit coupling rest on a further run, with no atom moved and the spins started along c. All the others leave it out.", "With spin–orbit coupling a gap in r²SCAN+U is usually too narrow, so it needn't be nearer the real one than the gap without.", "The magnetic orders were compared without spin–orbit coupling, which is strong on Ir, and can change which is lowest."], "caution": "Some of these results are doubtful; see the notes after them.", "values": {"magnetic_order": "antiferromagnetic", "kind_of_order_is_decided_in_this_method": false, "net_moment_μB_per_formula_unit": 0.0, "site_moments_μB": {"Ni": [1.03, -1.03], "Ir": [1.04, -1.04], "O": [0.2, -0.2]}, "with_spin_orbit": {"sizes_of_spin_moments_μB": {"Ni": 1.03, "Ir": 0.97, "O": 0.19}}, "without_it_on_the_same_k_points": {"sizes_of_spin_moments_μB": {"Ni": 1.03, "Ir": 1.04, "O": 0.2}}, "list_of_orders": [{"order": "spins opposed in 1/3 of the Ir–Ni pairs at 2.98 Å, all of the Ni–Ni pairs at 5.14 Å and 2/3 at 5.17 Å (1.4 μB on Ni)", "energy_meV_per_magnetic_atom": -19.5}, {"order": "spins opposed in 1/3 of the Ir–Ni pairs at 2.98 Å, none of the Ni–Ni pairs at 5.14 Å and 2/3 at 5.17 Å (1.4 μB on Ni)", "energy_meV_per_magnetic_atom": -16.1}, {"order": "the ground state's order (spins opposed in 2/3 of the Ir–Ni pairs at 2.98 Å, none of the Ni–Ni pairs at 5.14 Å and 2/3 at 5.17 Å)", "energy_meV_per_magnetic_atom": -3.5}, {"order": "parallel spins (1.5 μB on Ni)", "energy_meV_per_magnetic_atom": 0}, {"order": "Ir opposed to Ni (spins opposed in all of the Ir–Ni pairs at 2.98 Å, none of the Ni–Ni pairs at 5.14 Å and none at 5.17 Å) (1.6 μB on Ni and 0.7 μB on Ir)", "energy_meV_per_magnetic_atom": 18.2}]}, "structure": {"cell": {"a": 5.102, "c": 5.193}, "sites": [["La", "1a", 0, 0, 0], ["Ni", "1d", "1/3", "2/3", 0.5], ["Ir", "1f", "2/3", "1/3", 0.5], ["O", "6l", 0.3718, 0.0044, 0.7056]], "relaxed_in": "r²SCAN+U (U = 2.4 eV on Ni)", "starting_structure": "a calculated one from the Alexandria database"}, "ground_state": {"method": "r²SCAN+U", "program": "dft", "energy_above_hull_meV_per_atom": 42}, "notes_on_the_results": {"notes": ["By their coarse meshes of k-points, the list's energies can be several meV off.", "In a separate calculation of its elastic constants at 0 K, a strain lowered the structure's energy, so it came out mechanically unstable. These values are for it undistorted.", "The magnetic order is undecided, since the states that were compared may fill their orbitals differently. The values are for the one that ends lowest. Spins are opposed in 2/3 of the Ir–Ni pairs at 2.95 Å. The spins form alternating (110) layers, 2.6 Å apart.", "This is the lowest state found from 13 collinear starts. The list's distances and energies, per Ni or Ir atom, are from rougher runs with fewer k-points, on the structure to which parallel spins first relaxed. With the two compared states relaxed and with the full k-points, this state lies 59 meV per Ni or Ir atom below parallel spins. The order that is lowest in the list ends 0.2 meV per Ni or Ir atom above this one. The list leaves out further states, from −2.3 up.", "The starting structure's symmetry leaves electrons in a partly filled degenerate level, which this order's lower symmetry splits. Parallel spins weren't found with it split alike, so the difference between the two isn't a coupling of spins alone.", "In its magnetic order, a distortion strains the crystal by up to 1.6% and shifts atoms by up to 0.06 Å, which is averaged out in the structure that is given. Before that averaging, Ni has 6 O (2 at 1.86, 2 at 1.98 and 2 at 2.02 Å); Ir has 6 O (2 at 1.90, 2 at 1.91 and 2 at 1.95 Å).", "The electrons with a U may settle in several states, and this is the lowest that a search found in this cell.", "The crystal has moments on Ir, which has no U, and in our tests on such compounds the gap in r²SCAN+U was typically a third of HSE06's."]}}